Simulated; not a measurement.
{"formula": "CuInTe2", "space_group": "I-42d", "property": "relaxed structure and ground state", "method": {"name": "r²SCAN", "program": "dft", "spin_orbit_shift_from": {"band gap": "r²SCAN+SOC", "formation energy": "r²SCAN+SOC"}, "in_general": "The crystal is relaxed with density functional theory in a plane-wave PAW code, using r²SCAN, a meta-GGA functional, with spin. DFT starts from a learned potential's guess (PET-MAD or PET-OMat) where that lies near the starting structure, and from the starting structure too where the guess goes far. A few collinear magnetic orders are tried wherever a moment survives, and the relaxation keeps the starting symmetry unless such an order lowers it. All this is at 0 K, for perfectly ordered crystals, without zero-point energy, spin–orbit coupling, a Hubbard U or long-range dispersion forces."}, "values": {"volume_Å3_per_atom": 30.31, "density_g_per_cm3": 5.94, "formation_energy_eV_per_atom": -0.366, "cohesive_energy_eV_per_atom": 3.07, "band_gap_eV": 0.43, "least_direct_gap_eV": 0.43, "formation_energy_with_spin_orbit_eV_per_atom": -0.36, "band_gap_with_spin_orbit_eV": 0.25, "magnetic_order": "none"}, "structure": {"cell": {"a": 6.232, "c": 12.488}, "sites": [["Cu", "4a", 0, 0, 0], ["In", "4b", 0, 0, 0.5], ["Te", "8d", 0.2164, 0.25, 0.125]], "relaxed_in": "r²SCAN", "starting_structure": "a measured one from the Crystallography Open Database", "before_relaxation": {"space_group": "I-42d", "cell": {"a": 6.167, "c": 12.34}, "sites": [["Cu", "4a", 0, 0, 0], ["In", "4b", 0, 0, 0.5], ["Te", "8d", 0.225, 0.25, 0.125]]}}, "measured": ["Measured at an unlisted temperature: a = 6.167 Å and c = 12.340 Å (Hahn et al., Zeitschrift für anorganische und allgemeine Chemie 271, 153, 1953; COD 1542207). The relaxed volume is 3.3% larger. In the measured cell, the relaxed fractional coordinates put every atom within 0.06 Å of its measured place."], "notes_on_the_results": {"notes": ["Relaxed CuInTe₂: space group I-42d, 8 atoms in the primitive cell, 30.31 Å³ per atom, 5.94 g/cm³", "Neighbours: Cu has 4 Te at 2.59 Å [CuTe₄ tetrahedron]. In has 4 Te at 2.83 Å [InTe₄ tetrahedron]. Te has 2 Cu at 2.59 Å and 2 In at 2.83 Å.", "Formation energy: −0.366 eV per atom, from fcc Cu (space group Fm-3m), tetragonal In (space group I4/mmm) and trigonal Te (space group P3_121).", "Magnetism: no moments survive from a start with parallel spins.", "Band gap (r²SCAN): 0.43 eV, direct, at Γ.", "Band gap in r²SCAN, with spin–orbit coupling: 0.25 eV, against 0.43 eV without it. With it the gap is direct, or nearly so. The gaps alone don't show whether the coupling has inverted the bands.", "In r²SCAN the coupling raises the formation energy by 0.006 eV per atom, to −0.360."]}, "run_times": {"this_calculation": ["r²SCAN single point, 4 runs (8 atoms): from 10 s (75 k-points) to 28 s (36 k-points, spin-polarised) on 4 vCPUs (Intel Xeon), summing to 72 s.", "r²SCAN relaxation (8 atoms, 75 k-points, 4 steps): 31 s on 16 vCPUs (Intel Xeon).", "r²SCAN single point with band energies, 2 runs (8 atoms, 5×5×5 k-mesh): 13 s (bands at 3 k-points) and 29 s (bands at 61 k-points) on 4 vCPUs (Intel Xeon).", "r²SCAN+SOC single point with band energies, 2 runs (8 atoms, 75 k-points): 56 s (bands at 9 k-points) and 2.4 min (with a search for the band edges over many further k-points) on 16 vCPUs (Intel Xeon).", "Together these used 68 vCPU-minutes."]}}